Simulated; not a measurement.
{"formula": "Sr3Y2PuN6", "space_group": "C2/m", "property": "effective masses", "method": {"name": "r²SCAN without spin–orbit coupling or phonons, as the bare bands' conductivity masses, averaged over each edge's carriers at 300 K", "program": "The DFT code and BoltzTraP2 26.3.1", "known_error": "We have no test on magnets or on bands as narrow as its electrons', whose masses depend strongly on the functional, and whose real carriers often hop as small polarons."}, "notes": ["A carrier's mass is the harmonic mean over directions.", "The distance to the next band is the least at one k-point, among the states within 0.1 eV of the edge.", "A density-of-states mass is that of one band with both spins which would hold as many carriers.", "The moments are held in their order, which a real crystal may have lost at 300 K. Another order, even of nearly the same energy, can halve or double a heavy mass.", "In reality an actinide's 5f bands are much changed by spin–orbit coupling and by correlation, which are left out, so the figures for any edge that is made of them are only a rough guide.", "Coordinates of k are in the reciprocal axes of the conventional cell.", "The remaining notes are on the crystal's structure and ground state.", "A partly filled 5f shell has several states in r²SCAN, and a calculation can end in one that is up to 0.1 eV per atom above the lowest, with another gap and another ranking of the magnetic orders.", "r²SCAN puts the filled 5f levels of plutonium too high and the empty ones too low, so the real gap may be much wider than r²SCAN's.", "r²SCAN can choose the wrong magnetic order, or give one to a crystal that really has none."], "caution": "Some of these results are doubtful; see the notes after them.", "values": {"electron_mass_mₑ": 5.6, "electron_masses_by_direction_mₑ": {"at 17° from a": 4.0, "along b": 5.2, "at 17° from the normal to the ab plane": 11}, "electron_density_of_states_mass_mₑ": 5.4, "effective_density_of_conduction_states_at_300_K_per_cm3": 3.1e+20, "conduction_bottom_at": "zone-boundary point k = (0, 0, 0.5)", "distance_to_the_next_conduction_band_of_its_spin_eV": 0.04, "distance_to_the_conduction_bottom_of_the_other_spin_eV": 0.46, "hole_mass_mₑ": 1.1, "hole_masses_by_direction_mₑ": {"at 13° from c": 0.58, "at 13° from the normal to the bc plane": 1.6, "along b": 2.0}, "hole_density_of_states_mass_mₑ": 1.1, "effective_density_of_valence_states_at_300_K_per_cm3": 2.9e+19, "valence_top_at": "near k = (0.58, 0.01, −0.41)", "distance_to_the_next_valence_band_of_its_spin_eV": 0.71, "distance_to_the_valence_top_of_the_other_spin_eV": 0.95}, "structure": {"cell": {"a": 6.129, "b": 10.524, "c": 6.31, "beta": 108.83}, "sites": [["Sr", "2a", 0, 0, 0], ["Sr", "4g", 0, 0.3328, 0], ["Y", "4h", 0, 0.1649, 0.5], ["Pu", "2d", 0, 0.5, 0.5], ["N", "4i", 0.2558, 0, 0.7084], ["N", "8j", 0.2211, 0.348, 0.7039]], "relaxed_in": "r²SCAN", "starting_structure": "a calculated one from the Alexandria database"}, "ground_state": {"method": "r²SCAN", "program": "dft", "energy_above_hull_meV_per_atom": 8, "magnetic_order": "ferromagnetic"}, "notes_on_the_results": {"notes": ["The gap of these bands, 0.41 eV, is well under HSE06's, 1.37, so their edges may be other states than the real ones, or have other shapes.", "The remaining notes are on the crystal's structure and ground state.", "The ground state's moments on plutonium are the spins alone, without the orbital moments that spin–orbit coupling brings. The real moments on plutonium, and their order, may be quite different, or they may vanish."]}, "run_times": {"this_property": ["r²SCAN single point with band energies, 6 runs (12 atoms, 216 k-points, spin-polarised): from 40 s (bands at 1 k-point) to 70 s (bands at 320 k-points) on 16 vCPUs, summing to 5.5 min.", "BoltzTraP2, band interpolation and Boltzmann transport (12 atoms, 6 bands, 588 irreducible k-points): 11 s on 4 vCPUs (AMD EPYC).", "Together these used 88 vCPU-minutes."]}}